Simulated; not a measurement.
{"material": "Hf0.5Zr0.5O2 with Gd on 6.25% of the cation sites and compensating vacancies on 1.56% of the O sites, as a (001) film at -1% biaxial strain", "series": ["Hf0.5Zr0.5O2 with 2 X on cation sites and 1 anion vacancy, in a cell of 32 formula units, as a (001) film at -1% strain: the element X changes", "Hf0.5Zr0.5O2 with 2 Gd on cation sites and 1 anion vacancy, in a cell of 32 formula units, as a (001) film: the strain changes", "Fluorite oxides with 2 Gd on cation sites and 1 anion vacancy, in a cell of 32 formula units, as a (001) film at -1% strain: the host changes"], "method": "Plane-wave PAW DFT in our DFT code, with static nuclei, in a neutral periodic cell of 32 formula units, Hf15Zr15Gd2O63. Structures were searched with the learned potential PET-MAD, which also proposed the steps, and relaxed on r²SCAN+rVV10's forces at the k-point (¼, ¼, ¼). Values in r²SCAN, PBEsol and LDA are each relaxed again in that functional, on its own lattice, and HSE06's are single points on the r²SCAN+rVV10 structures. Energies, gaps and charges are taken on four k-points that include Γ, after a search for lower electronic states, which also tries spin in the main method, and in the others if the gap is narrow. A gap is between the last filled and the first empty level there, a defect's included. The smooth cutoff is centred at 570 eV, or 510 eV in HSE06. The film is a bulk cell with no surfaces, whose plane is held at this strain from the same composition's stress-free polar phase (positive is tensile). It can stretch and shear out of that plane. The polar phase's long axis is a, its polar and spacer layers alternate along b, and its polar axis is c. Space groups are those of the pure oxides. The starting state was tested for a plateau by relaxing its atoms further, towards 0.001 eV/Å, and then its cell if they moved, and any fall of over 0.5 meV per formula unit was kept. The reversed states and any minimum on a route weren't tested so. The cations are in one fixed quasi-random arrangement. The 4f shell of Gd is held in the core. Coordinations are Hoppe's effective ones, with their weighted bond lengths. The dopants' and vacancies' sites aren't searched again in the reversed state, so it can differ in energy. Uniform reversal is a climbing elastic band on which the rows of anions along c are held in step, as is the ions' net shift along a and b. The atoms are otherwise free. A barrier is its top over the starting state. That top wasn't tested for a second unstable direction, so a lower way may lie beside it. The polarisation is half the charge that a reversal moves along c, by Berry phases. Those phases, and the images' and the reversed state's energies, are at (¼, ¼, ¼). The steepest slope is the field along c at which the band's own path would run downhill throughout. Nothing is relaxed in a field, so it only estimates the intrinsic coercive field. Real films switch by nuclei and moving walls, at lower fields. The free path holds no atoms, and its barrier depends on the cell's size. It was searched with PET-MAD, on which its way between the saddles rests. The other methods have only the saddle that is highest in the main one.", "known_errors": ["The checks against measurements give mean differences, for r²SCAN+rVV10 unless another method is named. Our marks were set beforehand. A value's is in brackets, and changes between compositions or stresses have to be within 50% of their size, with 80% going the right way.", "The polarisation by the tetragonal route, against spontaneous ones inferred from Y-doped HfO2 films: 12% off on 3 values (mark 20%). This met our marks.", "That polarisation, against √3 times the remanent one of (111) HfO2 films with Ce, Y or Zr: 2.1 times as large on 5 values (mark 20%); the changes are 46% off; 2 of 2 go the right way. This missed our marks. A remanent value counts only the part of a film that is polar and switches.", "The steepest slope of a uniform reversal's energy against its polarisation, on the route where it's least, against the coercive fields along c of (111) HfO2 films with Ce, Y or Zr: 7.7 times as large on 5 values (mark 50%). This missed our marks. Films switch by nuclei and moving walls.", "Barriers have no measured values. Other dopants weren't checked, nor the effects of vacancies or strain.", "VASP's r²SCAN+rVV10 differs by 4% on 22 barriers (of 74 meV per formula unit on average).", "In undoped crystals, on 24 barriers (of 106 meV per formula unit on average), the differences from the RPA are 5% for r²SCAN+rVV10, 7% for r²SCAN, 5% for PBEsol, 9% for LDA and 12% for HSE06.", "The free path is searched twice, the second time harder, and the lower sound one is kept. ", "Our DFT code warns that the Berry phases' mesh is coarse, but 2×2×4 k-points changed 15 polarisations by 0.3% at most.", "Another quasi-random arrangement of the dopants changed 48 uniform barriers by 11% on average, and 37 meV per formula unit at most."], "starting_state": {"r²SCAN+rVV10": {"a_b_c_A": [5.216, 5.007, 5.129], "angles_deg": [89.6, 90.0, 90.0], "volume_per_cation_site_A3": 33.49, "by_element": {"Gd": {"coordination": 6.4, "bond_A": 2.286, "bader_charge_e": 2.19}, "Hf": {"coordination": 6.7, "bond_A": 2.124, "bader_charge_e": 2.73}, "Zr": {"coordination": 6.6, "bond_A": 2.134, "bader_charge_e": 2.68}, "O": {"coordination": 3.4, "bond_A": 2.133, "bader_charge_e": -1.36}}, "mean_anion_shifts_from_fluorite_A": {"tetragonal_along_a": 0.339, "polar_along_c": 0.28, "antipolar_along_c": 0.277}, "mean_stress_in_the_plane_GPa": -4.6}, "gap_eV": {"r²SCAN+rVV10": 3.79, "HSE06": 4.89}}, "uniform_reversal": {"by the tetragonal structure": {"motion": "The threefold oxygens go back through their fluorite sites, and the same layers end polar.", "barrier_meV_per_formula_unit": {"r²SCAN+rVV10": 47.8, "r²SCAN": 48.8, "PBEsol": 43.9, "LDA": 38.9, "HSE06": 45.0}, "polarisation_uC_per_cm2": {"r²SCAN+rVV10": 51.3, "r²SCAN": 49.7, "PBEsol": 51.7, "LDA": 53.0}, "steepest_slope_as_a_field_there_and_back_MV_per_cm": {"r²SCAN+rVV10": [10.7, 6.7], "r²SCAN": [10.7, 6.8], "PBEsol": [10.4, 6.4], "LDA": [9.4, 5.8]}, "reversed_state's_energy_meV_per_formula_unit": {"r²SCAN+rVV10": 23.0, "r²SCAN": 22.4, "PBEsol": 20.5, "LDA": 20.2}, "r²SCAN+rVV10": {"tetragonal_minimum": "yes", "anions'_mean_travel_against_the_cations_A": 0.545, "effective_charge_of_an_anion_over_that_travel_e": -2.0, "images": {"charge_switched_uC_per_cm2": [0.0, 6.5, 13.3, 21.1, 30.1, 39.0, 48.7, 59.8, 69.0, 75.7, 86.8, 95.5, 102.6], "energy_meV_per_formula_unit": [0.0, 6.5, 21.2, 35.6, 41.4, 37.5, 32.8, 38.0, 45.4, 47.5, 40.2, 28.4, 23.0], "largest_force_left_eV_per_A": 0.07}}, "top": {"r²SCAN+rVV10": {"a_b_c_A": [5.216, 5.007, 5.131], "angles_deg": [91.2, 90.0, 90.0], "volume_per_cation_site_A3": 33.49, "by_element": {"Gd": {"coordination": 7.0, "bond_A": 2.295, "bader_charge_e": 2.2}, "Hf": {"coordination": 6.4, "bond_A": 2.118, "bader_charge_e": 2.73}, "Zr": {"coordination": 6.5, "bond_A": 2.137, "bader_charge_e": 2.69}, "O": {"coordination": 3.3, "bond_A": 2.135, "bader_charge_e": -1.36}}, "mean_anion_shifts_from_fluorite_A": {"tetragonal_along_a": 0.277, "polar_along_c": -0.116, "antipolar_along_c": -0.097}, "mean_stress_in_the_plane_GPa": -4.6}, "gap_eV": {"r²SCAN+rVV10": 4.1, "HSE06": 5.22}}}, "with the layers changing roles": {"motion": "The spacer layers turn polar as the polar ones turn into spacers. Halfway is the Pbcn structure, or the tetragonal one where the antipolar shift vanishes.", "barrier_meV_per_formula_unit": {"r²SCAN+rVV10": 52.4, "r²SCAN": 51.6, "PBEsol": 48.4, "LDA": 44.2, "HSE06": 48.5}, "polarisation_uC_per_cm2": {"r²SCAN+rVV10": 51.6, "r²SCAN": 49.7, "PBEsol": 51.6, "LDA": 53.2}, "steepest_slope_as_a_field_there_and_back_MV_per_cm": {"r²SCAN+rVV10": [11.1, 7.5], "r²SCAN": [10.9, 7.2], "PBEsol": [10.5, 6.9], "LDA": [9.7, 6.3]}, "reversed_state's_energy_meV_per_formula_unit": {"r²SCAN+rVV10": 23.0, "r²SCAN": 22.0, "PBEsol": 22.1, "LDA": 23.4}, "antipolar_shift_near_halfway_A": {"r²SCAN+rVV10": 0.03, "r²SCAN": 0.03, "PBEsol": 0.03, "LDA": 0.03}, "r²SCAN+rVV10": {"anions'_mean_travel_against_the_cations_A": 0.548, "effective_charge_of_an_anion_over_that_travel_e": -2.0, "images": {"charge_switched_uC_per_cm2": [0.0, 7.5, 14.7, 21.1, 27.0, 32.4, 39.2, 46.1, 55.7, 65.4, 72.5, 89.8, 103.2], "energy_meV_per_formula_unit": [0.0, 8.2, 24.4, 37.2, 44.0, 45.7, 44.0, 41.0, 42.1, 49.3, 52.3, 38.7, 23.0], "largest_force_left_eV_per_A": 0.08}}, "top": {"r²SCAN+rVV10": {"a_b_c_A": [5.216, 5.007, 5.129], "angles_deg": [90.0, 90.9, 90.0], "volume_per_cation_site_A3": 33.49, "by_element": {"Gd": {"coordination": 6.9, "bond_A": 2.295, "bader_charge_e": 2.2}, "Hf": {"coordination": 6.4, "bond_A": 2.119, "bader_charge_e": 2.73}, "Zr": {"coordination": 6.5, "bond_A": 2.135, "bader_charge_e": 2.69}, "O": {"coordination": 3.3, "bond_A": 2.133, "bader_charge_e": -1.36}}, "mean_anion_shifts_from_fluorite_A": {"tetragonal_along_a": 0.276, "polar_along_c": -0.097, "antipolar_along_c": 0.101}, "mean_stress_in_the_plane_GPa": -4.9}, "gap_eV": {"r²SCAN+rVV10": 4.05, "HSE06": 5.16}}}, "across the cation planes": {"motion": "The threefold oxygens go on through a plane of cations, by the Pbcm structure. That moves charge the opposite way to the other two routes.", "barrier_meV_per_formula_unit": {"r²SCAN+rVV10": 141.7, "r²SCAN": 151.4, "PBEsol": 143.8, "LDA": 143.4, "HSE06": 167.7}, "polarisation_uC_per_cm2": {"r²SCAN+rVV10": 65.7, "r²SCAN": 66.8, "PBEsol": 65.9, "LDA": 66.4}, "steepest_slope_as_a_field_there_and_back_MV_per_cm": {"r²SCAN+rVV10": [17.5, 16.4], "r²SCAN": [18.2, 17.3], "PBEsol": [17.7, 17.1], "LDA": [18.5, 18.2]}, "reversed_state's_energy_meV_per_formula_unit": {"r²SCAN+rVV10": 3.4, "r²SCAN": 3.6, "PBEsol": 3.1, "LDA": 2.9}, "r²SCAN+rVV10": {"anions'_mean_travel_against_the_cations_A": 0.698, "effective_charge_of_an_anion_over_that_travel_e": -2.0, "images": {"charge_switched_uC_per_cm2": [0.0, 7.8, 17.8, 30.7, 46.7, 64.3, 83.0, 99.5, 113.2, 123.6, 131.3], "energy_meV_per_formula_unit": [0.0, 9.4, 43.7, 84.8, 124.9, 141.6, 126.3, 87.5, 41.7, 12.0, 3.4], "largest_force_left_eV_per_A": 0.08}}, "top": {"r²SCAN+rVV10": {"a_b_c_A": [5.216, 5.007, 5.054], "angles_deg": [90.6, 89.9, 90.0], "volume_per_cation_site_A3": 33.0, "by_element": {"Gd": {"coordination": 6.4, "bond_A": 2.31, "bader_charge_e": 2.19}, "Hf": {"coordination": 6.2, "bond_A": 2.105, "bader_charge_e": 2.71}, "Zr": {"coordination": 6.0, "bond_A": 2.117, "bader_charge_e": 2.67}, "O": {"coordination": 3.1, "bond_A": 2.106, "bader_charge_e": -1.35}}, "mean_anion_shifts_from_fluorite_A": {"tetragonal_along_a": 0.356, "polar_along_c": 0.614, "antipolar_along_c": 0.614}, "mean_stress_in_the_plane_GPa": -3.5}, "gap_eV": {"r²SCAN+rVV10": 3.88, "HSE06": 4.93}}}}, "easiest_uniform_route": {"r²SCAN+rVV10": "by the tetragonal structure", "r²SCAN": "by the tetragonal structure", "PBEsol": "by the tetragonal structure", "LDA": "by the tetragonal structure", "HSE06": "by the tetragonal structure"}, "lowest_free_path_found": {"search": "PET-MAD relaxed 14 paths, towards 3 reversed states. The one that was kept, by its r²SCAN+rVV10 top, began as the route across the cation planes, taken by single rows of oxygen. It has 10 high summits in PET-MAD, of which r²SCAN+rVV10 refined 1.", "barrier_meV_per_formula_unit": {"r²SCAN+rVV10": 31.8, "r²SCAN": 31.1, "PBEsol": 29.5, "LDA": 32.7, "HSE06": 33.2}, "PET-MAD": {"deepest_well_on_the_way_under_both_polar_states_meV_per_formula_unit": 30}, "r²SCAN+rVV10": {"barrier_eV_per_cell": 1.02, "barrier_over_the_lowest_uniform_one": 0.67, "rows_of_oxygen_at_the_top": {"under a fifth of the way": 0, "on their way": 3, "over four fifths of the way": 5}}, "top": {"r²SCAN+rVV10": {"a_b_c_A": [5.216, 5.007, 5.152], "angles_deg": [92.7, 90.3, 90.0], "volume_per_cation_site_A3": 33.6, "by_element": {"Gd": {"coordination": 6.4, "bond_A": 2.284, "bader_charge_e": 2.2}, "Hf": {"coordination": 6.6, "bond_A": 2.118, "bader_charge_e": 2.72}, "Zr": {"coordination": 6.6, "bond_A": 2.135, "bader_charge_e": 2.68}, "O": {"coordination": 3.3, "bond_A": 2.129, "bader_charge_e": -1.35}}, "mean_anion_shifts_from_fluorite_A": {"tetragonal_along_a": 0.287, "polar_along_c": 0.865, "antipolar_along_c": 0.862}, "mean_stress_in_the_plane_GPa": -4.1}, "gap_eV": {"r²SCAN+rVV10": 4.06, "HSE06": 5.17}}}, "changes": {"from": "Hf0.5Zr0.5O2 with Gd on 6.25% of the cation sites and compensating vacancies on 1.56% of the O sites, as a (001) film at 0% biaxial strain", "the barrier to uniform reversal by the tetragonal structure, in meV per formula unit": {"r²SCAN+rVV10": -2.2, "r²SCAN": -3.9, "PBEsol": -3.2, "LDA": -2.9, "HSE06": -3.0, "methods_agree_on_the_sign": "yes"}, "the barrier to uniform reversal with the layers changing roles, in meV per formula unit": {"r²SCAN+rVV10": 1.8, "LDA": -1.5, "HSE06": 2.0, "methods_agree_on_the_sign": "too close to tell among these, but there is no value in r²SCAN and PBEsol", "note": "The other case's record lists a doubt on this."}, "the barrier to uniform reversal across the cation planes, in meV per formula unit": {"r²SCAN+rVV10": -3.6, "r²SCAN": -5.5, "PBEsol": -3.8, "LDA": -1.9, "HSE06": -6.8, "methods_agree_on_the_sign": "too close to tell"}, "the barrier on the lowest free path found, in meV per formula unit": {"r²SCAN+rVV10": -1.9, "r²SCAN": -2.1, "PBEsol": -1.5, "LDA": -0.9, "HSE06": -1.6, "methods_agree_on_the_sign": "too close to tell", "note": "The other case's record lists a doubt on this."}, "the polarisation that reverses by the tetragonal structure, in μC/cm²": {"r²SCAN+rVV10": 2.8, "r²SCAN": 3.0, "PBEsol": 2.7, "LDA": 2.2, "methods_agree_on_the_sign": "yes"}, "the polarisation that reverses across the cation planes, in μC/cm²": {"r²SCAN+rVV10": -0.5, "r²SCAN": -0.8, "PBEsol": -0.4, "LDA": 0.1, "methods_agree_on_the_sign": "too close to tell"}}, "r²SCAN+rVV10_structure_at_the_top_by_the_tetragonal_structure": {"cell_A": [[10.432, 0.0, 0.0], [0.0, 10.015, 0.0], [-0.007, -0.212, 10.259]], "fractional_positions": {"Gd": "0.9919 0.0047 0.0238; 0.2526 0.5052 0.2774", "Hf": "0.9898 0.0075 0.5287; 0.0038 0.2544 0.7756; 0.9917 0.5027 0.5250; 0.0143 0.7499 0.2758; 0.2400 0.2441 0.5301; 0.2387 0.7410 0.5277; 0.5143 0.2410 0.2843; 0.5006 0.2517 0.7784; 0.5132 0.5112 0.0142; 0.4949 0.5057 0.5252; 0.5120 0.7407 0.2765; 0.7542 0.0101 0.7763; 0.7347 0.2468 0.0333; 0.7398 0.2446 0.5328; 0.7381 0.7568 0.0237", "Zr": "0.0149 0.2454 0.2776; 0.9943 0.5095 0.0280; 0.0047 0.7478 0.7761; 0.2539 0.0011 0.2744; 0.2528 0.0002 0.7703; 0.2376 0.2391 0.0111; 0.2530 0.5057 0.7768; 0.2434 0.7527 0.0217; 0.4934 0.0040 0.0228; 0.4890 0.0041 0.5244; 0.5032 0.7525 0.7693; 0.7629 0.0072 0.2813; 0.7615 0.5043 0.2764; 0.7581 0.5079 0.7761; 0.7429 0.7471 0.5242", "O": "0.1466 0.1258 0.1498; 0.1060 0.1082 0.3962; 0.1404 0.1135 0.6436; 0.1118 0.1291 0.8896; 0.1087 0.3705 0.1324; 0.1568 0.3534 0.3933; 0.0868 0.3614 0.6316; 0.1553 0.3687 0.8802; 0.1421 0.6265 0.1368; 0.1046 0.6190 0.4015; 0.1425 0.6121 0.6465; 0.1058 0.6209 0.8936; 0.1019 0.8674 0.1456; 0.1730 0.8559 0.3816; 0.0854 0.8602 0.6280; 0.1523 0.8675 0.8824; 0.3908 0.1630 0.1444; 0.3576 0.1358 0.4031; 0.3913 0.1308 0.6542; 0.3549 0.1226 0.8962; 0.4179 0.3884 0.3769; 0.3428 0.3815 0.6388; 0.3989 0.3737 0.9132; 0.4018 0.6178 0.1458; 0.3686 0.6467 0.4079; 0.3914 0.6283 0.6517; 0.3599 0.6270 0.8996; 0.3386 0.9025 0.1176; 0.4220 0.9002 0.3614; 0.3392 0.8851 0.6236; 0.4011 0.8829 0.8762; 0.6387 0.1121 0.1516; 0.6119 0.1116 0.4045; 0.6380 0.1213 0.6539; 0.6004 0.1325 0.9022; 0.5779 0.3648 0.1377; 0.6697 0.3545 0.3817; 0.5881 0.3653 0.6379; 0.6533 0.3798 0.8932; 0.6525 0.6171 0.1414; 0.6091 0.6076 0.3934; 0.6429 0.6172 0.6428; 0.6088 0.6306 0.8906; 0.5782 0.8532 0.1234; 0.6669 0.8523 0.3714; 0.5868 0.8634 0.6280; 0.6493 0.8814 0.8878; 0.8816 0.1476 0.1566; 0.8604 0.1381 0.4064; 0.8910 0.1390 0.6508; 0.8474 0.1472 0.8950; 0.8385 0.3963 0.1193; 0.9171 0.3961 0.3702; 0.8382 0.3930 0.6249; 0.9111 0.3995 0.8721; 0.8984 0.6365 0.1551; 0.8585 0.6345 0.4030; 0.8922 0.6361 0.6501; 0.8551 0.6379 0.9044; 0.8333 0.8890 0.1317; 0.9186 0.8945 0.3745; 0.8306 0.9019 0.6166; 0.8949 0.8881 0.8621"}}, "run_times": ["tighter r²SCAN+rVV10 relaxations of the phases in our DFT code, 6 runs (95 atoms): 49 to 156 s each on 8 vCPUs (AMD EPYC, Intel Xeon).", "one route's r²SCAN+rVV10 relaxations and elastic bands in our DFT code, with starts and steps from PET-MAD, 3 runs (95 atoms): 1,090 to 1,798 s each on 8 vCPUs (AMD EPYC, Intel Xeon).", "a search for paths with PET-MAD, and its r²SCAN+rVV10 saddles in our DFT code, 2 runs (95 atoms): 1,101 to 1,635 s each on 16 vCPUs (AMD EPYC, Intel Xeon).", "r²SCAN+rVV10 single points in our DFT code, with a search for lower electronic states and Bader charges (95 atoms): 2,894 s on 8 vCPUs (Intel Xeon).", "the phases, bands and saddle relaxed again in r²SCAN, in our DFT code, with steps from PET-MAD (95 atoms): 1,610 s on 8 vCPUs (AMD EPYC).", "tighter r²SCAN relaxations of the phases in our DFT code (95 atoms): 619 s on 8 vCPUs (Intel Xeon).", "r²SCAN single points in our DFT code, with a search for lower electronic states (95 atoms): 1,444 s on 8 vCPUs (Intel Xeon).", "the phases, bands and saddle relaxed again in PBEsol, in our DFT code, with steps from PET-MAD (95 atoms): 3,463 s on 8 vCPUs (Intel Xeon).", "tighter PBEsol relaxations of the phases in our DFT code (95 atoms): 197 s on 8 vCPUs (AMD EPYC).", "PBEsol single points in our DFT code, with a search for lower electronic states (95 atoms): 439 s on 8 vCPUs (AMD EPYC).", "the phases, bands and saddle relaxed again in LDA, in our DFT code, with steps from PET-MAD (95 atoms): 2,553 s on 8 vCPUs (Intel Xeon).", "tighter LDA relaxations of the phases in our DFT code (95 atoms): 192 s on 8 vCPUs (AMD EPYC).", "LDA single points in our DFT code, with a search for lower electronic states (95 atoms): 431 s on 8 vCPUs (AMD EPYC).", "HSE06 single points in our DFT code, with a search for lower electronic states (95 atoms): 2,900 s on 16 vCPUs (Intel Xeon).", "r²SCAN+rVV10 single points in our DFT code, with a search for lower electronic states and Berry phases (95 atoms): 2,239 s on 8 vCPUs (Intel Xeon).", "r²SCAN single points in our DFT code, with a search for lower electronic states and Berry phases (95 atoms): 2,500 s on 8 vCPUs (AMD EPYC).", "PBEsol single points in our DFT code, with a search for lower electronic states and Berry phases (95 atoms): 1,495 s on 8 vCPUs (AMD EPYC).", "LDA single points in our DFT code, with a search for lower electronic states and Berry phases (95 atoms): 1,728 s on 8 vCPUs (Intel Xeon)."]}